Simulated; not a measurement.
{"formula": "Nd2(C2O4)(HPO3)2·4H2O", "space_group": "P-1", "property": "relaxed structure and formation energy", "method": {"name": "r²SCAN", "program": "our DFT code", "known_error": "On compounds of trivalent lanthanides with 4f in the core in our tests, it missed measured volumes by 1.5% and five formation enthalpies by 0.1 eV per atom on average. Its competing phases and elements may have used any of our builds. Put on one zero, their energies agreed within 0.13 meV per atom in nine of ten, but about one magnetic run in fifty ended in another state."}, "notes": ["The hull is built from a list of measured and predicted phases of these elements, in the same method. Most of those were relaxed by a learned potential and then loosely by DFT, which in a few left the potential's cell as it was.", "The formation energy leaves out zero-point energy, which matters with so much hydrogen.", "A label such as H1 counts that element's sites, in the structure's order.", "Our list of phases has no other structure of this formula, so none was compared.", "Nd is calculated as trivalent, with its 4f electrons held in the core, so their moment and levels are left out. Its PAW file is pslibrary's, regenerated with an added f projector that was set by agreement with VASP.", "Holding 4f in the core leaves false steps in formation energy from one lanthanide to the next. In our tests against measurement, and relative to La₂O₃, the sesquioxides in plain r²SCAN are bound too weakly by 0.4 eV for each Pr, 0.25 for Nd and 0.1 for Sm, and too strongly by up to 0.1 for Tb to Er and 0.2 for Tm. Gd's and Lu's, with 4f in the valence, are 0.15 and 0.2 too weak on that scale. The steps are smaller in alloys. The energy above the hull mostly cancels these steps. A frozen 4f shell overstates the lanthanides' contraction. In our r²SCAN tests against measured cells, insulators' volumes were typically 2% too large with Pr or Nd and 1 to 2% too small with Dy to Tm, against 0.5% too large with Y, La or Lu.", "The gap in r²SCAN is usually too narrow, but the 4f levels that are left out, above all Pr's and Tb's, can really lie inside a wide gap, and make the real one narrower still."], "values": {"formation_energy_eV_per_atom": -1.779, "energy_above_hull_meV_per_atom": 114, "band_gap_eV": 4.28, "gap_is_direct": false, "least_direct_gap_eV": 4.29, "density_g_per_cm3": 3.02, "volume_Å3_per_atom": 11.14, "magnetic_order_without_4f_moments": "none", "dimensions_of_bonding": 3, "is_polar": false, "nearest_neighbours_Å": {"H–O": 0.97, "C–O": 1.25, "H–P": 1.4, "P–O": 1.52, "Nd–O": 2.39}, "neighbours": {"Nd": "8 O at 2.39 to 2.54 Å", "H1, H4 and H5": "1 O at 0.97 to 0.98 Å, facing 1 O at 1.84 to 1.99 Å (O–H···O 158 to 170°)", "H2": "1 O at 0.98 Å, facing 1 O at 1.73 Å (O–H···O 171°)", "H3": "1 P at 1.40 Å", "C": "2 O at 1.25 and 1.26 Å (126° apart) and 1 C at 1.54 Å", "P": "1 H at 1.40 Å and 3 O (1 at 1.52 and 2 at 1.54 Å)", "O1 and O2": "1 C at 1.25 to 1.26 Å and 1 Nd at 2.48 Å", "O3 and O4": "1 P at 1.54 Å and 2 Nd at 2.40 to 2.54 Å", "O5": "2 H at 0.98 Å (109° apart) and 1 Nd at 2.45 Å", "O6": "2 H at 0.97 Å (105° apart)", "O7": "1 P at 1.52 Å and 1 Nd at 2.39 Å"}, "lowest_mixture_of_other_formulas": [{"formula": "H2O", "space_group": "Cmc2_1", "share_of_atoms": 0.5, "formation_energy_eV_per_atom": -1.045, "structure_is_from": "the Materials Project"}, {"formula": "NdPO4", "space_group": "P2_1/c", "share_of_atoms": 0.4, "formation_energy_eV_per_atom": -3.257, "structure_is_from": "the Materials Project"}, {"formula": "CO2", "space_group": "Pa-3", "share_of_atoms": 0.05, "formation_energy_eV_per_atom": -1.365, "structure_is_from": "the Materials Project"}, {"formula": "C", "share_of_atoms": 0.05}], "energy_above_that_mixture_meV_per_atom": 114}, "measured": ["Measured at an unlisted temperature: a = 6.654 Å, b = 7.038 Å, c = 7.794 Å, α = 111.16°, β = 95.31° and γ = 90.59° (Wang et al., Chemistry of Materials, 2008; COD 4001158). The relaxed volume is 1.2% smaller. In the measured cell, the relaxed fractional coordinates put every atom but H within 0.13 Å of its measured place, and every H within 0.66 Å. A measured place of H is often rough, above all where it was found with X-rays, which hardly see H and put it too near the atom that it is bonded to.", "Measured: volume 11.29 Å³/atom (296 K, diffraction)."], "structure": {"cell": {"a": 6.652, "b": 7.042, "c": 7.626, "alpha": 110.03, "beta": 94.66, "gamma": 90.2}, "sites": [["Nd", "2i", 0.1308, 0.2245, 0.4358], ["H", "2i", 0.1745, 0.5182, 0.8327], ["H", "2i", 0.2862, 0.332, 0.8677], ["H", "2i", 0.386, 0.7137, 0.3024], ["H", "2i", 0.5565, 0.16, 0.9382], ["H", "2i", 0.5316, 0.7623, 0.87], ["C", "2i", 0.0676, 0.9115, 0.0011], ["P", "2i", 0.3282, 0.7476, 0.4824], ["O", "2i", 0.0606, 0.7609, 0.8528], ["O", "2i", 0.1743, 0.9316, 0.1495], ["O", "2i", 0.1811, 0.5742, 0.4705], ["O", "2i", 0.2016, 0.9389, 0.5384], ["O", "2i", 0.2054, 0.3759, 0.7755], ["O", "2i", 0.4384, 0.221, 0.9987], ["O", "2i", 0.4811, 0.2357, 0.3895]], "relaxed_in": "r²SCAN", "before_relaxation": {"source": "a measured one from the Crystallography Open Database", "space_group": "P-1", "cell": {"a": 6.654, "b": 7.038, "c": 7.794, "alpha": 111.16, "beta": 95.31, "gamma": 90.59}, "sites": [["Nd", "2i", 0.1302, 0.2223, 0.4335], ["H", "2i", 0.1733, 0.5126, 0.8428], ["H", "2i", 0.273, 0.329, 0.8363], ["H", "2i", 0.3622, 0.7204, 0.2978], ["H", "2i", 0.4887, 0.0841, 0.8984], ["H", "2i", 0.4963, 0.7233, 0.8776], ["C", "2i", 0.062, 0.9079, 0.0001], ["P", "2i", 0.3259, 0.7479, 0.4792], ["O", "2i", 0.0528, 0.7591, 0.8511], ["O", "2i", 0.159, 0.9222, 0.1495], ["O", "2i", 0.1815, 0.5731, 0.4729], ["O", "2i", 0.1992, 0.939, 0.5347], ["O", "2i", 0.2042, 0.3791, 0.7704], ["O", "2i", 0.4295, 0.2169, 0.9955], ["O", "2i", 0.4783, 0.2276, 0.398]]}}, "notes_on_the_results": {"notes": ["DFT reaches this structure both by itself and after a learned potential has taken the relaxation's first steps. No distortion of lower symmetry was looked for, except any that an order of spins or orbitals brings, so the crystal may be unstable against one.", "Through its 8 O, Nd shares edges with 2 Nd and 1 P, and corners with 3 P. Through its 3 O, P shares an edge with 1 Nd, and corners with 3 Nd. That count leaves out C.", "The formation energy is relative to double hcp Nd, H₂ molecules, graphite, black P (measured enthalpies usually start from red P or else from white P, which lies higher) and O₂ molecules.", "No moments survive from a start with parallel spins.", "The band gap is indirect, from the zone-boundary point k = (0.5, 0, 0) to the zone-boundary point k = (0, 0.5, −0.5). The least direct gap lies at Γ. Here k is in the reciprocal axes of the conventional cell."]}, "run_times": {"relaxation_and_ground_state": ["The learned potential PET-OMat, first guess at the structure, which DFT may not use (30 atoms): 13 s on 4 vCPUs (AMD EPYC).", "Our DFT code, r²SCAN single point, 2 runs (30 atoms, 36 k-points, spin-polarised): 11 s each on 16 vCPUs (AMD EPYC).", "Our DFT code, r²SCAN relaxation, 4 runs (30 atoms): from 10 s (3×3×3 k-mesh, 6 steps) to 24 s (36 k-points, 12 steps) on 16 vCPUs (AMD EPYC), summing to 62 s.", "Our DFT code, r²SCAN single point with band energies, 2 runs (30 atoms, 36 k-points): 11 s (bands at 46 k-points) and 15 s (bands at 118 k-points) on 16 vCPUs (AMD EPYC).", "Together these used 30 vCPU-minutes."]}}